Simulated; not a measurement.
{"formula": "Rb3Am(PO4)2", "space_group": "P-3m1", "property": "effective masses", "method": {"name": "r²SCAN without spin–orbit coupling or phonons, as the bare bands' conductivity masses, averaged over each edge's carriers at 300 K", "program": "The DFT code and BoltzTraP2 26.3.1"}, "notes": ["A carrier's mass is the harmonic mean over directions.", "The distance to the next band is the least at one k-point, among the states within 0.1 eV of the edge.", "The masses are averaged over magnetic domains.", "The moments are held in their order, which a real crystal may have lost at 300 K. Another order, even of nearly the same energy, can halve or double a heavy mass.", "Values are capped at 50 mₑ. A heavier mass is only rough, and the interpolation's noise can make it far too light.", "In reality an actinide's 5f bands are much changed by spin–orbit coupling and by correlation, which are left out, so the figures for any edge that is made of them are only a rough guide.", "The remaining notes are on the crystal's structure and ground state.", "Nearly all the compounds of Am from which the hull is built are copies of like elements' compounds, so a missing competing phase is likelier than usual.", "A partly filled 5f shell has several states in r²SCAN, and a calculation can end in one that is up to 0.1 eV per atom above the lowest, with another gap and another ranking of the magnetic orders. In our tests against measurement, r²SCAN bound trivalent americium too weakly, by about 0.8 eV for each Am atom, and tetravalent by 0.4. So it can make americium divalent where it really isn't.", "The ground state's moments on americium are the spins alone, without the orbital moments that spin–orbit coupling brings. In trivalent americium, the usual kind, the orbital moment cancels the spin, so americium may really have no moment.", "r²SCAN puts the filled 5f levels of americium too high and the empty ones too low, so the real gap may be much wider than r²SCAN's, as it was by 1.5 to 2 eV in our tests of three dioxides.", "With spin–orbit coupling a gap in r²SCAN is usually too narrow, so it needn't be nearer the real one than the gap without.", "r²SCAN can choose the wrong magnetic order, or give one to a crystal that really has none."], "caution": "Some of these results are doubtful; see the notes after them.", "structure": {"cell": {"a": 5.843, "c": 7.995}, "sites": [["Rb", "1a", 0, 0, 0], ["Rb", "2d", "1/3", "2/3", 0.2634], ["Am", "1b", 0, 0, 0.5], ["P", "2d", "1/3", "2/3", 0.7362], ["O", "2d", "1/3", "2/3", 0.9249], ["O", "6i", 0.1893, 0.8107, 0.6674]], "relaxed_in": "r²SCAN", "starting_structure": "a guess, made by putting other elements into another crystal's structure, with its cell estimated from like compounds, by learned potentials and a fit to DFT's volumes"}, "values": {"electron_mass_mₑ": 47, "electron_masses_by_direction_mₑ": {"in the ab plane": 32, "along c": "over 50"}, "electron_density_of_states_mass_mₑ": 16, "effective_density_of_conduction_states_at_300_K_per_cm3": 1.6e+21, "distance_to_the_next_conduction_band_of_its_spin_eV": 2.55, "hole_mass_mₑ": 29, "hole_masses_by_direction_mₑ": {"in the ab plane": 20, "along c": "over 50"}, "hole_density_of_states_mass_mₑ": 18, "effective_density_of_valence_states_at_300_K_per_cm3": 2e+21, "distance_to_the_next_valence_band_of_its_spin_eV": 0.0}, "ground_state": {"method": "r²SCAN", "program": "dft", "energy_above_hull_meV_per_atom": 0, "magnetic_order": "antiferromagnetic", "kind_of_order_is_decided_in_this_method": false}, "notes_on_the_results": {"notes": ["Electrons: 31.9 mₑ in the ab plane and 1400 along c, with a harmonic mean of 47.3. Their density-of-states mass, with all bands and valleys, is 16.0 mₑ. At the edge's own wavevector, the next band of its spin lies 2.56 eV higher. Among the states within 0.1 eV of the edge, that vertical distance falls to about 2.55 eV.", "Holes: 19.7 mₑ in the ab plane and 910 along c, with a harmonic mean of 29.2. Their density-of-states mass, with all bands and valleys, is 18.4 mₑ. At the edge's own wavevector, the next band of its spin lies 0.09 eV lower. Among the states within 0.1 eV of the edge, that vertical distance falls to zero.", "The gap of these bands, 0.80 eV, is well under HSE06's, 3.51, so their edges may be other states than the real ones, or have other shapes.", "The magnetic cell is twice as large as the crystal's primitive cell. That folds the bands, so the next band can be the same one, brought from another wavevector.", "A check of the slopes at some points suggests that the interpolation makes the holes about 8% too heavy.", "The remaining notes are on the crystal's structure and ground state.", "The magnetic order is undecided, since the lowest states are too close to rank with confidence.", "The gap depends on the order: in r²SCAN and on the same k-points, another state, with a net moment of 6.0 μB per formula unit, has a gap that is 0.09 eV narrower."], "on_the_method": {"known_error": "We have no test on magnets or on bands as narrow as its electrons' and holes', whose masses depend strongly on the functional, and whose real carriers often hop as small polarons."}}, "run_times": {"this_property": ["r²SCAN single point with band energies, 4 runs (28 atoms, 120 k-points, spin-polarised): from 2.4 min (bands at 39 k-points) to 5.8 min (bands at 320 k-points) on 16 vCPUs (Intel Xeon), summing to 19 min.", "BoltzTraP2, band interpolation and Boltzmann transport (28 atoms, 8 bands, 83 irreducible k-points): 4 s on 4 vCPUs (Intel Xeon).", "Together these used 5.1 vCPU-hours."]}}